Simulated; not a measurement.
{"formula": "Rb2SiCl5F", "space_group": "I4mm", "property": "effective masses", "method": {"name": "r²SCAN+rVV10 without spin–orbit coupling or phonons, as the bare bands' conductivity masses, averaged over each edge's carriers at 300 K", "program": "The DFT code and BoltzTraP2 26.3.1", "known_error": "In our tests against HSE06 with spin–orbit coupling, r²SCAN's mean masses were 8% off for the electrons of 12 semiconductors and 13% off for the holes of nine, which were mostly too light."}, "notes": ["A carrier's mass is the harmonic mean over directions.", "The distance to the next band is the least at one k-point, among the states within 0.1 eV of the edge.", "Values are capped at 50 mₑ. A heavier mass is only rough, and the interpolation's noise can make it far too light.", "The remaining notes are on the crystal's structure and ground state.", "The gap of a halide in r²SCAN+rVV10 is typically 25 to 35% too narrow, by our tests."], "values": {"electron_mass_mₑ": 0.61, "electron_masses_by_direction_mₑ": {"in the ab plane": 0.57, "along c": 0.71}, "electron_density_of_states_mass_mₑ": 0.6, "effective_density_of_conduction_states_at_300_K_per_cm3": 1.2e+19, "conduction_bottom_at": "Γ", "distance_to_the_next_conduction_band_eV": 2.21, "hole_mass_mₑ": 1.8, "hole_masses_by_direction_mₑ": {"in the ab plane": 1.2, "along c": "over 50"}, "hole_density_of_states_mass_mₑ": 3.3, "effective_density_of_valence_states_at_300_K_per_cm3": 1.5e+20, "valence_top_at": "Γ", "distance_to_the_next_valence_band_eV": 0.08}, "structure": {"cell": {"a": 6.874, "c": 9.479}, "sites": [["Rb", "4b", 0, 0.5, 0], ["Si", "2a", 0, 0, 0.2476], ["Cl", "2a", 0, 0, 0.4815], ["Cl", "8c", 0.2304, 0.2304, 0.2486], ["F", "2a", 0, 0, 0.0736]], "relaxed_in": "r²SCAN+rVV10", "starting_structure": "a calculated one from the Alexandria database"}, "ground_state": {"method": "r²SCAN+rVV10", "program": "dft", "energy_above_hull_meV_per_atom": 12, "magnetic_order": "none"}, "notes_on_the_results": {"notes": ["Holes, whose edge lies at Γ: 1.20 mₑ in the ab plane and 79 along c, with a harmonic mean of 1.78. Their density-of-states mass, with all bands and valleys, is 3.32 mₑ. At the edge's own wavevector, the next band lies 0.17 eV lower. Among the states within 0.1 eV of the edge, that vertical distance falls to about 0.08 eV."]}, "run_times": {"this_property": ["r²SCAN+rVV10 single point with band energies (9 atoms, 75 k-points, bands at 30 k-points): 16 s on 4 vCPUs (Intel Xeon).", "r²SCAN+rVV10 single point with band energies, 4 runs (9 atoms, 75 k-points): from 12 s (bands at 137 k-points) to 24 s (bands at 320 k-points) on 16 vCPUs (Intel Xeon), summing to 66 s.", "BoltzTraP2, band interpolation and Boltzmann transport (9 atoms, 4 bands, 293 irreducible k-points): 4 s on 4 vCPUs (AMD EPYC).", "Together these used 19 vCPU-minutes."]}}